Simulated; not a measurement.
{"formula": "V3Ni4As4", "space_group": "Pm", "property": "electric field gradients and quadrupole couplings", "method": {"name": "r²SCAN", "program": "our DFT code", "known_error": "In our tests on 74 crystals, none a known magnet or with a U, 83 quadrupole couplings lay typically 10% from the measured ones, but small ones can be far off, and in four salts with nearly degenerate d orbitals Fe's Mössbauer splittings were mostly 1.6 to 3 times too large."}, "notes": ["The gradients are for atoms at rest. Vzz is the tensor's principal value of largest size. A coupling is the size of eQVzz/h, for the isotope's tabulated quadrupole moment Q (Stone, IAEA, INDC(NDS)-0833, 2021). A site's number counts its element's sites in the structure's order.", "The gradient at Ni1, Ni2, Ni3 and Ni4 is less sure than the known error says. In our repeats of gradients over 0.3 × 10²¹ V/m² that passed our other checks, our DFT code's and VASP's sizes differed by over a quarter at 17 of 48 sites of Ni and 12 of 44 of Ir, against 4% of all others.", "The gradients are those of the magnetic state, whose order, uneven filling of the orbitals or slight distortion can give a site a gradient or an asymmetry that the structure's symmetry forbids. Where it makes a site's atoms differ, the largest is given. An NQR line leaves out the hyperfine field of that order, which would split it.", "The remaining notes are on the crystal's structure and ground state.", "r²SCAN can give a metal moments that are too large, or that the real one lacks, and can choose the wrong order."], "caution": "Some of these results are doubtful; see the notes after them.", "structure": {"cell": {"a": 6.007, "b": 3.704, "c": 6.915, "beta": 90.89}, "sites": [["V", "1a", 0, 0, 0], ["V", "1a", 0.4902, 0, 0.1343], ["V", "1b", 0.5538, 0.5, 0.4947], ["Ni", "1a", 0.4009, 0, 0.7581], ["Ni", "1a", 0.8796, 0, 0.3747], ["Ni", "1b", 0.1792, 0.5, 0.252], ["Ni", "1b", 0.6608, 0.5, 0.8742], ["As", "1a", 0.2596, 0, 0.4463], ["As", "1a", 0.791, 0, 0.6941], ["As", "1b", 0.2678, 0.5, 0.921], ["As", "1b", 0.7862, 0.5, 0.1895]], "relaxed_in": "r²SCAN", "starting_structure": "a calculated one from the Open Quantum Materials Database"}, "values": {"sites": {"V1": {"Vzz_1e21_V_per_m2": -1.55, "asymmetry": 0.25, "isotope": "51V", "quadrupole_coupling_size_MHz": 1.95, "highest_NQR_line_MHz": 0.416}, "V2": {"Vzz_1e21_V_per_m2": -2.16, "asymmetry": 0.39, "isotope": "51V", "quadrupole_coupling_size_MHz": 2.72, "highest_NQR_line_MHz": 0.574}, "V3": {"Vzz_1e21_V_per_m2": 0.94, "asymmetry": 0.41, "isotope": "51V", "quadrupole_coupling_size_MHz": 1.19, "highest_NQR_line_MHz": 0.25}, "Ni1": {"Vzz_1e21_V_per_m2": 1.89, "asymmetry": 0.86, "isotope": "61Ni", "quadrupole_coupling_size_MHz": 7.42, "highest_NQR_line_MHz": 4.14}, "Ni2": {"Vzz_1e21_V_per_m2": -1.17, "asymmetry": 0.69, "isotope": "61Ni", "quadrupole_coupling_size_MHz": 4.58, "highest_NQR_line_MHz": 2.46}, "Ni3": {"Vzz_1e21_V_per_m2": 1.11, "asymmetry": 0.25, "isotope": "61Ni", "quadrupole_coupling_size_MHz": 4.37, "highest_NQR_line_MHz": 2.21}, "Ni4": {"Vzz_1e21_V_per_m2": 2.07, "asymmetry": 0.27, "isotope": "61Ni", "quadrupole_coupling_size_MHz": 8.1, "highest_NQR_line_MHz": 4.1}, "As1": {"Vzz_1e21_V_per_m2": 3.97, "asymmetry": 0.49, "Vzz_axis": "at 66° to its shortest bond (to Ni)", "isotope": "75As", "quadrupole_coupling_size_MHz": 29.9, "highest_NQR_line_MHz": 15.5}, "As2": {"Vzz_1e21_V_per_m2": -11.5, "asymmetry": 0.48, "Vzz_axis": "towards a neighbouring V", "isotope": "75As", "quadrupole_coupling_size_MHz": 86.7, "highest_NQR_line_MHz": 45.0}, "As3": {"Vzz_1e21_V_per_m2": 6.94, "asymmetry": 0.67, "Vzz_axis": "along c", "isotope": "75As", "quadrupole_coupling_size_MHz": 52.2, "highest_NQR_line_MHz": 28.0}, "As4": {"Vzz_1e21_V_per_m2": 2.5, "asymmetry": 0.03, "Vzz_axis": "towards a neighbouring Ni", "isotope": "75As", "quadrupole_coupling_size_MHz": 18.8, "highest_NQR_line_MHz": 9.41}}}, "ground_state": {"method": "r²SCAN", "program": "our DFT code", "energy_above_hull_meV_per_atom": 0, "magnetic_order": "ferrimagnetic"}, "notes_on_the_results": {"notes": ["By Löwdin's projections, As1's p orbital along the axis of Vzz holds 1.27 electrons, and the two across it 1.32 each on average; As2's p orbital along the axis of Vzz holds 1.37 electrons, and the two across it 1.26 each on average; As3's p orbital along the axis of Vzz holds 1.26 electrons, and the two across it 1.32 each on average. These counts move charge from anions to cations, so they compare only between sites with like neighbours, and to about 0.03 electron. In our tests an imbalance of under 0.2 electron followed the gradient poorly.", "At V1, V2, V3, Ni1, Ni2, Ni3 and Ni4, a coarser mesh of k-points may change the gradient by up to a quarter, or by 0.04 × 10²¹ V/m² where it is small.", "Where the asymmetry is near 1, Vzz's sign and axis say little."]}, "run_times": {"this_property": ["Our DFT code, r²SCAN single point with electric field gradients, 2 runs (11 atoms, spin-polarised): 2.1 min (540 k-points) and 3.5 min (1,232 k-points) on 16 vCPUs (AMD EPYC).", "Our DFT code, r²SCAN single point (11 atoms, 588 k-points, spin-polarised): 2.1 min on 16 vCPUs (AMD EPYC).", "Together these used 2.1 vCPU-hours."]}}